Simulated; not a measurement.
{"formula": "NH4HF2", "space_group": "Pmna", "property": "relaxed structure and formation energy", "method": {"name": "r²SCAN+rVV10", "program": "dft", "known_error": "On molecular and organic crystals with hydrogen in our tests, none with a Hubbard U, it put 14 formation energies 0.1 eV per atom below their measured enthalpies, and made volumes 5% too small, on average. Its competing phases and elements may have used any of our builds. Put on one zero, their energies agreed within 0.13 meV per atom in nine of ten, but about one magnetic run in fifty ended in another state."}, "notes": ["The hull is built from a list of measured and predicted phases of these elements, in the same method. Most of those were relaxed by a learned potential and then loosely by DFT, which in a few left the potential's cell as it was.", "The formation energy leaves out zero-point energy, which matters with so much hydrogen, and in our tests those of compounds rich in N–H bonds lay 0.06 to 0.19 eV per atom below their measured enthalpies.", "The cohesive energy is relative to free atoms, and not to free molecules.", "A label such as H1 counts that element's sites, in the structure's order.", "The formation energy is relative to N₂ molecules, H₂ molecules and F₂ molecules.", "Our list of phases has no other structure of this formula, so none was compared.", "In a crystal of molecules, the gap in r²SCAN+rVV10 was typically 35 to 45% narrower than by G₀W₀ in our tests."], "structure": {"cell": {"a": 8.258, "b": 3.514, "c": 8.11}, "sites": [["N", "4g", 0.25, 0.4699, 0.25], ["H", "2a", 0, 0, 0], ["H", "2b", 0.5, 0, 0], ["H", "8i", 0.1578, 0.3608, 0.7059], ["H", "8i", 0.2067, 0.3005, 0.1562], ["F", "4e", 0.1376, 0, 0], ["F", "4h", 0, 0.0659, 0.6373]], "relaxed_in": "r²SCAN+rVV10", "before_relaxation": {"source": "a measured one from the Crystallography Open Database", "space_group": "Pmna", "cell": {"a": 8.408, "b": 3.67, "c": 8.163}, "sites": [["N", "4g", 0.25, 0.4498, 0.25], ["H", "2a", 0, 0, 0], ["H", "2b", 0.5, 0, 0], ["H", "8i", 0.173, 0.414, 0.712], ["H", "8i", 0.212, 0.307, 0.173], ["F", "4e", 0.1353, 0, 0], ["F", "4h", 0, 0.1128, 0.6294]]}}, "values": {"formation_energy_eV_per_atom": -1.184, "energy_above_hull_meV_per_atom": 0, "cohesive_energy_eV_per_atom": 3.46, "band_gap_eV": 7.71, "gap_is_direct": false, "least_direct_gap_eV": 7.72, "density_g_per_cm3": 1.61, "volume_Å3_per_atom": 7.36, "magnetic_order": "none", "dimensions_of_bonding": 0, "is_polar": false, "nearest_neighbours_Å": {"N–H": 1.03, "H–F": 1.14}, "neighbours": {"N": "4 H at 1.03 Å", "H1 and H2": "2 F at 1.14 Å (180° apart)", "H3": "1 N at 1.03 Å, facing 1 F at 1.76 Å (N–H···F 178°)", "H4": "1 N at 1.03 Å, facing 1 F at 1.74 Å (N–H···F 178°)", "F1 and F2": "1 H at 1.14 Å"}, "lowest_mixture_of_other_formulas": [{"formula": "NH4(HF)3F", "space_group": "R3c", "share_of_atoms": 0.5, "formation_energy_eV_per_atom": -1.365, "structure_is_from": "the Materials Project"}, {"formula": "NH4F", "space_group": "P-43m", "share_of_atoms": 0.5, "formation_energy_eV_per_atom": -0.962, "structure_is_from": "our own calculations"}], "energy_above_that_mixture_meV_per_atom": -20}, "measured": ["Measured at an unlisted temperature: a = 8.408 Å, b = 3.670 Å and c = 8.163 Å (McDonald, Acta Crystallographica 13, 113, 1960; COD 2310440). The relaxed volume is 6.6% smaller. In the measured cell, the relaxed fractional coordinates put every atom but H within 0.19 Å of its measured place, and every H within 0.24 Å. A measured place of H is often rough, above all where it was found with X-rays, which hardly see H and put it too near the atom that it is bonded to.", "The measured melting point is 399 K, from the melting diagram (quoted by Nikolaev et al., Journal of Thermal Analysis, 1974).", "Measured: density 1.5 g/cm³ (orthorhombic).", "Measured: density 1.5 g/cm³ (solid, 298 K).", "Measured: density 1.52 g/cm³ (solid, 293 K).", "Measured: formation enthalpy -191.9 kcal/mol (solid, single crystal, 298 K).", "Measured: formation enthalpy -191.9 kcal/mol, or -1.04 eV/atom (solid, single crystal, 298 K).", "Measured: volume 7.87 Å³/atom (diffraction)."], "notes_on_the_results": {"notes": ["DFT reaches this structure both by itself and after a learned potential has taken the relaxation's first steps. No distortion of lower symmetry was looked for, except any that an order of spins or orbitals brings, so the crystal may be unstable against one.", "Its volume ends 7% smaller than in the measured structure from which it began. The calculation leaves out thermal and zero-point expansion.", "The strongest bonds, judged by their lengths, form separate NH₄ and HF₂ groups, and the shortest contact between those is H–F at 1.74 Å. Between atoms other than H it is N–F at 2.77 Å.", "The NH₄F in the mixture lies 11 meV per atom below a measured form, which is in space group P6_3mc (COD 2107259).", "The relaxed crystal is itself among the listed phases, one from the Materials Project, and the Materials Project or the COD lists a sample in its space group.", "No moments survive from a start with parallel spins.", "The band gap is indirect, from the zone-boundary point k = (0, 0.5, 0) to Γ. The least direct gap lies at Γ. Here k is in the reciprocal axes of the conventional cell."]}, "run_times": {"relaxation_and_ground_state": ["The learned potential PET-MAD, first guess at the structure, which DFT may not use (32 atoms): 12 s on 4 vCPUs (AMD EPYC).", "r²SCAN+rVV10 single point, 2 runs (32 atoms, 40 k-points, spin-polarised): 7 s each on 16 vCPUs (AMD EPYC).", "r²SCAN+rVV10 relaxation, 4 runs (32 atoms): from 5 s (24 k-points, 6 steps) to 9 s (40 k-points, 8 steps) on 16 vCPUs, summing to 28 s.", "r²SCAN+rVV10 single point with band energies, 2 runs (32 atoms, 40 k-points): 4 s (bands at 15 k-points) and 7 s (bands at 77 k-points) on 16 vCPUs (AMD EPYC).", "r²SCAN+rVV10 single point with band energies (32 atoms, 40 k-points, bands at 7 k-points): 8 s on 4 vCPUs (AMD EPYC).", "Together these used 15 vCPU-minutes."]}}